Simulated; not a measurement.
{"series": "A molecule parts over two of the surface's atoms (the etchant: HF; the surface: hydroxylated wurtzite ZnO(0001), with 5.6 bridging OH per nm²; the atoms to which its halves are drawn: Zn and OH)", "what_changes": "the proton's relay", "about": "These values are gathered from the members' own records, and the series may have further members that aren't given here. A pair of members is compared in the methods that have both. The methods disagree on it if two put it in opposite orders, each by more than any stated margin, and it's otherwise too close to tell if one is within that margin. Signs are counted likewise. A percentage is null where the mean size is within the margin. Agreement between methods doesn't show that they're right.", "quantities": [{"quantity": "the reaction energy, in eV", "methods_and_checks": ["Plane-wave PAW DFT on slabs in VASP 6.6.1, with no zero-point terms. A learned potential proposed the structures, r²SCAN+rVV10 converged them, and any other method is a single point on those. This sort of step hasn't been checked against measurements. Where 17 saddles from the same search were set against experiments, mostly for small molecules on silicon and metals, r²SCAN+rVV10's energy from the gas was off by 0.38 eV on average (70% of their mean size), and too low in 16. These checks, and any counts of repeated searches, are from calculations in our DFT code, another code. The quickest 26 of 28 steps that were searched afresh in both codes had the same sort of outcome, though in one a search found only a part of the path. Their r²SCAN+rVV10 barriers and other energies differed by a mean 0.018 eV (under 2%), and by at most 0.05 eV but for two reaction energies (0.13 and 0.28 eV), whose searches probably found different products. The other 2 weren't compared. RPBE has no dispersion term, so can put a state that dispersion binds, as it does a large adsorbed molecule, far too high. The methods' agreement is therefore also counted without it. A relay comes back unchanged, so it can't change this energy. Any differences here only show which forms of the surface and the product each case's search found."], "members": [{"member": "HF", "note": "Its own record lists a doubt. Its path starts after some of the surface's atoms have changed their bonds, whose barrier wasn't calculated. It's to the lowest product found, which is at another bond or site than the path. The path's own is -0.43 eV in r²SCAN+rVV10.", "r²SCAN+rVV10": -0.5, "HSE06-D3(BJ)": -0.49, "rev-vdW-DF2": -0.47, "RPBE": -0.58}, {"member": "H₂O", "note": "Its own record lists a doubt. Its path starts after some of the surface's atoms have changed their bonds, whose barrier wasn't calculated. It's to the lowest product found, which is at another bond or site than the path. The path's own is -0.32 eV in r²SCAN+rVV10.", "r²SCAN+rVV10": -0.5, "HSE06-D3(BJ)": -0.48, "rev-vdW-DF2": -0.47, "RPBE": -0.58}, {"member": "NH₃", "note": "Its own record lists a doubt. Its path starts after some of the surface's atoms have changed their bonds, whose barrier wasn't calculated. It's to the lowest product found, which is at another bond or site than the path. The path's own is -0.17 eV in r²SCAN+rVV10.", "r²SCAN+rVV10": -0.5, "HSE06-D3(BJ)": -0.48, "rev-vdW-DF2": -0.47, "RPBE": -0.58}], "agreement": {"margin": 0.03, "all methods but RPBE": {"on_each_member's_sign": {"agree": 3, "disagree": 0}, "on_each_pair's_order": {"agree": 0, "disagree": 0, "too_close_to_tell": 3}}, "all methods": {"on_each_member's_sign": {"agree": 3, "disagree": 0}, "on_each_pair's_order": {"agree": 0, "disagree": 0, "too_close_to_tell": 3}}, "HSE06-D3(BJ) against r²SCAN+rVV10": {"on_each_member's_sign": {"agree": 3, "disagree": 0}, "on_each_pair's_order": {"agree": 0, "disagree": 0, "too_close_to_tell": 3}, "mean_difference": 0.0167, "mean_absolute_difference_as_percent_of_the_mean_size": 3.3, "mean_absolute_difference_in_changes_between_members_as_percent_of_their_mean_size": null}, "rev-vdW-DF2 against r²SCAN+rVV10": {"on_each_member's_sign": {"agree": 3, "disagree": 0}, "on_each_pair's_order": {"agree": 0, "disagree": 0, "too_close_to_tell": 3}, "mean_difference": 0.03, "mean_absolute_difference_as_percent_of_the_mean_size": 6.0, "mean_absolute_difference_in_changes_between_members_as_percent_of_their_mean_size": null}, "RPBE against r²SCAN+rVV10": {"on_each_member's_sign": {"agree": 3, "disagree": 0}, "on_each_pair's_order": {"agree": 0, "disagree": 0, "too_close_to_tell": 3}, "mean_difference": -0.08, "mean_absolute_difference_as_percent_of_the_mean_size": 16.0, "mean_absolute_difference_in_changes_between_members_as_percent_of_their_mean_size": null}}}]}